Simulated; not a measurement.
{"formula": "C8H12CuN6O8", "space_group": "P2_1/c", "property": "band gap", "method": {"name": "HSE06, without phonons or spin–orbit coupling", "program": "dft", "known_error": "In our tests on nine magnetic oxides of copper, HSE06's gap was always wider than the measured one, by 1.4 eV on average."}, "notes": ["Excitations within a partly filled d shell can absorb light far below this gap.", "Coordinates of k are in the reciprocal axes of the conventional cell.", "The remaining notes are on the crystal's structure and ground state.", "r²SCAN+rVV10 can choose the wrong magnetic order, or give one to a crystal that really has none."], "caution": "The crystal's structure or ground state is in some doubt; see the notes after the results.", "values": {"band_gap_eV": 4.37, "gap_type": "direct", "valence_top_at": "zone-boundary point k = (0.5, 0, 0)", "conduction_bottom_at": "zone-boundary point k = (0.5, 0, 0)", "least_direct_gap_eV": 4.37, "sizes_of_the_largest_moments_within_atomic_spheres_μB": {"Cu": 0.76}}, "structure": {"cell": {"a": 7.215, "b": 13.98, "c": 7.082, "beta": 115.58}, "sites": [["Cu", "2a", 0, 0, 0], ["C", "4e", 0.029, 0.1967, 0.8875], ["C", "4e", 0.3133, 0.2168, 0.4331], ["C", "4e", 0.3406, 0.1194, 0.0216], ["C", "4e", 0.4362, 0.2031, 0.0082], ["O", "4e", 0.1311, 0.5759, 0.3572], ["O", "4e", 0.2452, 0.0187, 0.6012], ["O", "4e", 0.2657, 0.6316, 0.0331], ["O", "4e", 0.2905, 0.522, 0.8277], ["N", "4e", 0.1096, 0.2207, 0.3693], ["N", "4e", 0.1374, 0.1168, 0.9636], ["N", "4e", 0.2673, 0.5457, 0.9871], ["H", "4e", 0.0398, 0.6273, 0.2642], ["H", "4e", 0.1351, 0.6927, 0.6608], ["H", "4e", 0.1746, 0.5387, 0.2629], ["H", "4e", 0.3762, 0.1475, 0.4242], ["H", "4e", 0.4249, 0.0538, 0.084], ["H", "4e", 0.4, 0.7053, 0.4432]], "relaxed_in": "r²SCAN+rVV10", "starting_structure": "a measured one from the Crystallography Open Database"}, "ground_state": {"method": "r²SCAN+rVV10", "program": "dft", "energy_above_hull_meV_per_atom": 413, "band_gap_eV": 1.97, "magnetic_order": "antiferromagnetic", "kind_of_order_is_decided_in_this_method": false}, "notes_on_the_results": {"notes": ["The conduction bands are as low at the zone-boundary point k = (0.5, 0.5, 0), to within 0.01 eV.", "The remaining notes are on the crystal's structure and ground state.", "Its volume ends 7% smaller than in the measured structure from which it began. The calculation leaves out thermal and zero-point expansion.", "The magnetic order is undecided, since the lowest states are too close to rank with confidence. The spins lie 7.1 Å or more apart and hardly couple, so they would be paramagnetic at all but the lowest temperatures.", "The gap depends on the order: in r²SCAN+rVV10 and on the same k-points, another state, with a net moment of 1.0 μB per formula unit, has a gap that is 0.06 eV narrower."]}, "run_times": {"this_property": ["HSE06 single point with band energies (70 atoms, 12 k-points, bands at 6 k-points, spin-polarised): 86 s on 32 vCPUs (Intel Xeon)."]}}